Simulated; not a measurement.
{"conductor": "CuAl2 (θ phase)", "space_group": "I4/mcm (140)", "shape": "a free-standing (100) film with both faces ending in Al that, as cut, lies 1.09 Å above the next layer, of Al", "atoms_in_the_bare_cut's_repeat": "Al24Cu10", "nominal_thickness_nm_at_r²SCAN's_lattice": 1.7, "series": ["The (100) films of CuAl2 (θ phase) with both faces ending in Al that, as cut, lies 1.09 Å above the next layer, of Al", "Conductors' bare films of about 1.8 nm in thickness"], "about": "The ballistic conductance counts the channels that are open along the current, with the atoms at rest. It's the most that this perfect periodic structure could pass, with ideal contacts, and isn't a resistivity: a real line conducts far less once it's longer than a mean free path, and roughness can scatter its surface's states most.", "method": "Plane-wave PAW DFT in VASP, in r²SCAN, PBEsol and RPBE, at 450 eV, with the datasets Al and Cu, about 15 Å of vacuum and no dipole correction. The structure is r²SCAN's, and in PBEsol and RPBE it's scaled evenly to that method's own bulk volume, without being relaxed again. The self-consistent run, which gives the work function, has a Gaussian smearing of 0.06 eV, and k-points that span 60 Å or more. In its fixed potential we took the bands and their slopes at 80 k-points in r²SCAN. Our own script then continued each level linearly across its cell of that mesh, found the chemical potential at 300 K, and averaged the number of open channels over the electrons' energies. The bulk's values are calculated likewise, along the same direction. The nominal thickness is that of a layer that holds the conductor's atoms at the bulk's mean volume for an atom. The excess energy is at 0 K, over as much of the bulk crystal as its atoms make, with the rest as Al metal. That is a lower bound, as the conductor may form a richer compound before it can stand beside that element. 1 fΩ m² is 10⁻¹⁵ Ω m², and one quantum is 77.5 µS.", "structure_found_by": "It's a flat cut through the crystal. It keeps r²SCAN's bulk lattice along its plane, in the shortest repeat. PBEsol relaxed all its atoms, both as cut and from a shaken start with no symmetry. The shaken one ended no lower, to within 10 meV, so r²SCAN then relaxed the other. Longer repeats and other packings weren't searched, so it needn't be the lowest form, and a real film might reconstruct or break up. r²SCAN's relaxation has 0.1 eV of smearing, and k-points that span 40 Å or more. With those it also tried a start with parallel moments and one with mixed signs. No moment of 0.1 μB stayed that lowers the cell by 3 meV, so the final runs start with no spin.", "tests": "Our sums gave free electrons' exact conductance within 1% in one, two and three dimensions, but they can miscount at a node or a small gap, usually upwards, unless the mesh there is very fine. Several metals' bulk conductances are within about 1% of those that a second code, our DFT code, gave by another method, and CoSi's and CuAl2's within 3%. A finer mesh moved most tested bulks' by at most about 1%. In seven films, of Cu, Ru, Mo, NiAl, MoP, CoSi and NbAs, a cutoff of 600 eV, 5 Å more vacuum, denser k-points or a finer mesh for the bands moved r²SCAN's conductance by at most 1.1%, its excess energy by 0.4% and its work function by 0.03 eV (0.7%). ", "lab_check": "The conductance hasn't been checked against measurements. The work functions missed our check, on 24 clean faces of ten elements, in films of 1.5 nm or more, against Derry, Kern and Worth's recommended values (as arXiv:1902.07811 quotes them). On average r²SCAN's were 0.28 eV (5.9%) off, PBEsol's 0.20 eV (4.2%) and RPBE's 0.41 eV (8.7%), mostly too low, where our mark was 5%. Their changes between faces were 38 to 43% off, against a mark of 35%, though about 89% had the right sign.", "results": {"r²SCAN": {"ballistic_conductance_along": {"[001]": {"in_quanta_of_2e2_over_h_per_nm_of_width": 19.5, "per_area_of_the_cross_section_per_fOhm_m2": 0.888, "the_bulk's_per_fOhm_m2": 1.11, "over_the_bulk's": 0.797, "quanta_with_the_chemical_potential_shifted_by_eV": {"-0.2": 17.5, "-0.1": 18.3, "+0.1": 20.1, "+0.2": 19.9}, "conductivity_over_the_bulk's_if_all_states_had_one_lifetime": 0.655}, "[010]": {"in_quanta_of_2e2_over_h_per_nm_of_width": 17.5, "per_area_of_the_cross_section_per_fOhm_m2": 0.799, "the_bulk's_per_fOhm_m2": 0.928, "over_the_bulk's": 0.861, "quanta_with_the_chemical_potential_shifted_by_eV": {"-0.2": 15.7, "-0.1": 16.1, "+0.1": 18.1, "+0.2": 18.0}, "conductivity_over_the_bulk's_if_all_states_had_one_lifetime": 0.74}}, "density_of_states_at_the_chemical_potential_per_eV_and_atom_of_the_conductor": 0.322, "the_bulk's_density_of_states": 0.309, "work_function_eV": 4.47, "excess_energy_eV_per_atom": 0.135, "excess_energy_per_nominal_surface_J_m2": 1.28}, "PBEsol": {"lengths_scaled_by": 1.0025, "ballistic_conductance_along": {"[001]": {"in_quanta_of_2e2_over_h_per_nm_of_width": 20.2, "per_area_of_the_cross_section_per_fOhm_m2": 0.919, "the_bulk's_per_fOhm_m2": 1.14, "over_the_bulk's": 0.804, "quanta_with_the_chemical_potential_shifted_by_eV": {"-0.2": 18.5, "-0.1": 19.2, "+0.1": 20.7, "+0.2": 20.6}, "conductivity_over_the_bulk's_if_all_states_had_one_lifetime": 0.663}, "[010]": {"in_quanta_of_2e2_over_h_per_nm_of_width": 18.1, "per_area_of_the_cross_section_per_fOhm_m2": 0.822, "the_bulk's_per_fOhm_m2": 0.954, "over_the_bulk's": 0.861, "quanta_with_the_chemical_potential_shifted_by_eV": {"-0.2": 17.2, "-0.1": 17.1, "+0.1": 18.5, "+0.2": 18.8}, "conductivity_over_the_bulk's_if_all_states_had_one_lifetime": 0.759}}, "density_of_states_at_the_chemical_potential_per_eV_and_atom_of_the_conductor": 0.337, "the_bulk's_density_of_states": 0.327, "work_function_eV": 4.43, "excess_energy_eV_per_atom": 0.137, "excess_energy_per_nominal_surface_J_m2": 1.29}, "RPBE": {"lengths_scaled_by": 1.0202, "ballistic_conductance_along": {"[001]": {"in_quanta_of_2e2_over_h_per_nm_of_width": 19.9, "per_area_of_the_cross_section_per_fOhm_m2": 0.888, "the_bulk's_per_fOhm_m2": 1.13, "over_the_bulk's": 0.787, "quanta_with_the_chemical_potential_shifted_by_eV": {"-0.2": 17.9, "-0.1": 18.7, "+0.1": 20.5, "+0.2": 20.3}, "conductivity_over_the_bulk's_if_all_states_had_one_lifetime": 0.641}, "[010]": {"in_quanta_of_2e2_over_h_per_nm_of_width": 18.0, "per_area_of_the_cross_section_per_fOhm_m2": 0.806, "the_bulk's_per_fOhm_m2": 0.943, "over_the_bulk's": 0.855, "quanta_with_the_chemical_potential_shifted_by_eV": {"-0.2": 17.4, "-0.1": 17.1, "+0.1": 19.1, "+0.2": 19.3}, "conductivity_over_the_bulk's_if_all_states_had_one_lifetime": 0.747}}, "density_of_states_at_the_chemical_potential_per_eV_and_atom_of_the_conductor": 0.349, "the_bulk's_density_of_states": 0.335, "work_function_eV": 4.32, "excess_energy_eV_per_atom": 0.117, "excess_energy_per_nominal_surface_J_m2": 1.07}}, "agreement_on_the_conductance_per_area": {"[001]": {"range_across_methods_as_percent_of_their_mean": 3, "it_is": "below the bulk's in every method"}, "[010]": {"range_across_methods_as_percent_of_their_mean": 3, "it_is": "below the bulk's in every method"}}, "inside_the_film": {"about": "In r²SCAN. The shares of the conductance along [001] weigh each state by its projections on the atoms' spheres, which favour d orbitals.", "layers": 17, "spacings_of_the_top_layers_in_the_bulk_and_here_A": [[1.089, 0.814], [0.954, 1.204], [0.954, 0.814]], "percent_of_the_conductance_by_layer_from_the_top": [["Al2", 3.9], ["Al2", 4.4], ["Cu2", 10.1], ["Al2", 3.4], ["Al2", 4.2], ["Cu2", 10.1], ["Al2", 4.4], ["Al2", 4.1], ["Cu2", 10.8], ["Al2", 4.1], ["Al2", 4.4], ["Cu2", 10.1], ["Al2", 4.2], ["Al2", 3.4], ["Cu2", 10.1], ["Al2", 4.4], ["Al2", 3.9]]}, "structure_in_r²SCAN": {"repeat_A": [[4.7938, 0.0, 0.0], [0.0, 5.995, 0.0]], "currents'_directions": {"[001]": [1.0, 0.0, 0.0], "[010]": [0.0, -1.0, 0.0]}, "atoms_A": [["Al", 4.794, 0.951, 7.641], ["Al", 2.397, 5.044, 7.641], ["Al", 2.397, 2.051, 8.455], ["Al", 4.794, 3.944, 8.455], ["Cu", 3.595, 5.995, 9.659], ["Cu", 5.992, 5.995, 9.659], ["Al", 2.397, 3.925, 10.473], ["Al", 4.794, 2.07, 10.473], ["Al", 4.794, 5.036, 11.651], ["Al", 2.397, 0.959, 11.651], ["Cu", 5.992, 2.998, 12.534], ["Cu", 3.595, 2.998, 12.534], ["Al", 4.794, 0.969, 13.52], ["Al", 2.397, 5.026, 13.52], ["Al", 2.397, 2.047, 14.594], ["Al", 4.794, 3.948, 14.594], ["Cu", 3.595, 5.995, 15.55], ["Cu", 5.992, 5.995, 15.55], ["Al", 2.397, 3.948, 16.506], ["Al", 4.794, 2.047, 16.506], ["Al", 4.794, 5.026, 17.58], ["Al", 2.397, 0.969, 17.58], ["Cu", 5.992, 2.998, 18.566], ["Cu", 3.595, 2.998, 18.566], ["Al", 4.794, 0.959, 19.449], ["Al", 2.397, 5.036, 19.449], ["Al", 2.397, 2.07, 20.627], ["Al", 4.794, 3.925, 20.627], ["Cu", 3.595, 5.995, 21.441], ["Cu", 5.992, 5.995, 21.441], ["Al", 2.397, 3.944, 22.645], ["Al", 4.794, 2.051, 22.645], ["Al", 4.794, 5.044, 23.459], ["Al", 2.397, 0.951, 23.459]]}, "run_times": ["r²SCAN relaxation of a bulk crystal, in VASP, 4 runs (1 to 6 atoms): 12 to 274 s each on 16 vCPUs (AMD EPYC).", "r²SCAN bands of a bulk crystal, in VASP (6 atoms): 454 s on 32 vCPUs (AMD EPYC).", "PBEsol relaxation of a bulk crystal, in VASP, 4 runs (1 to 6 atoms): 6 to 126 s each on 16 vCPUs (AMD EPYC).", "PBEsol bands of a bulk crystal, in VASP (6 atoms): 163 s on 32 vCPUs (AMD EPYC).", "RPBE relaxation of a bulk crystal, in VASP, 4 runs (1 to 6 atoms): 6 to 134 s each on 16 vCPUs (AMD EPYC).", "RPBE bands of a bulk crystal, in VASP (6 atoms): 176 s on 32 vCPUs (Intel Xeon).", "PBEsol relaxation of a film, in VASP, 2 runs (34 atoms): 567 to 1,533 s each on 32 vCPUs (AMD EPYC).", "r²SCAN relaxation of a film, in VASP (34 atoms): 1,886 s on 32 vCPUs (Intel Xeon).", "r²SCAN single point of a film, in VASP, 2 runs (34 atoms): 1,047 to 4,821 s each on 32 vCPUs (AMD EPYC).", "r²SCAN bands of a film, in VASP (34 atoms): 3,757 s on 32 vCPUs (AMD EPYC).", "r²SCAN single point of a bulk crystal, in VASP, 2 runs (1 to 6 atoms): 20 to 670 s each on 16 vCPUs (AMD EPYC, Intel Xeon).", "PBEsol bands of a film, in VASP (34 atoms): 1,169 s on 32 vCPUs (AMD EPYC).", "PBEsol single point of a bulk crystal, in VASP, 2 runs (1 to 6 atoms): 5 to 186 s each on 16 vCPUs (AMD EPYC, Intel Xeon).", "RPBE bands of a film, in VASP (34 atoms): 1,934 s on 32 vCPUs (AMD EPYC).", "RPBE single point of a bulk crystal, in VASP, 2 runs (1 to 6 atoms): 37 to 221 s each on 16 vCPUs (AMD EPYC)."]}